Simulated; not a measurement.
{"formula": "C8H14Cl2N10", "space_group": "P-1", "property": "spin–orbit splittings at the band edges", "method": {"name": "r²SCAN with spin–orbit coupling", "program": "dft", "known_error": "In our tests on 11 semiconductors with no atom heavier than tellurium, r²SCAN's split-off energies were typically 5% under the measured ones (in Carrier and Wei, arXiv:cond-mat/0403409), while its gaps are usually too narrow, and its spin splittings have had only one test against measurement (Sakano et al., arXiv:1205.3005)."}, "notes": ["The bands, and so the gap, were made self-consistent with spin–orbit coupling, with no atom moved.", "The crystal has an inversion, which with time reversal keeps every level twofold, so no band's spins are split.", "Coordinates of k are in the reciprocal axes of the conventional cell.", "The remaining notes are on the crystal's structure and ground state.", "In a crystal of molecules, the gap in r²SCAN+rVV10 was typically 35 to 45% narrower than by G₀W₀ in our tests."], "structure": {"cell": {"a": 6.448, "b": 7.008, "c": 8.452, "alpha": 99.04, "beta": 105.66, "gamma": 116.19}, "sites": [["C", "2i", 0.0137, 0.2934, 0.0966], ["C", "2i", 0.0226, 0.9687, 0.4246], ["C", "2i", 0.1469, 0.2055, 0.896], ["C", "2i", 0.1643, 0.1364, 0.7343], ["H", "2i", 0.0702, 0.6164, 0.6984], ["H", "2i", 0.2132, 0.013, 0.4438], ["H", "2i", 0.2597, 0.7602, 0.2843], ["H", "2i", 0.3045, 0.7149, 0.9041], ["H", "2i", 0.3511, 0.1716, 0.7485], ["H", "2i", 0.3568, 0.3853, 0.2981], ["H", "2i", 0.3924, 1.0084, 0.2556], ["N", "2i", 0.0531, 0.7872, 0.077], ["N", "2i", 0.1286, 0.6735, 0.8298], ["N", "2i", 0.2447, 0.3286, 0.1689], ["N", "2i", 0.2839, 0.8385, 0.1922], ["N", "2i", 0.3296, 0.2757, 0.0464], ["Cl", "2i", 0.3384, 0.6569, 0.5268]], "relaxed_in": "r²SCAN+rVV10", "starting_structure": "a measured one from the Crystallography Open Database"}, "values": {"r²SCAN_gap_without_the_coupling_eV": 2.19, "r²SCAN_gap_with_the_coupling_eV": 2.19, "valence_top_at": "zone-boundary point k = (0.5, 0, 0)", "conduction_bottom_at": "zone-boundary point k = (0, 0.5, −0.5)", "valence_spin_splitting_meV": 0, "valence_spin_splitting_coefficient_α_eV_Å": 0, "conduction_spin_splitting_meV": 0, "conduction_spin_splitting_coefficient_α_eV_Å": 0}, "ground_state": {"method": "r²SCAN+rVV10", "program": "dft", "energy_above_hull_meV_per_atom": 231, "magnetic_order": "none"}, "notes_on_the_results": {"notes": ["Without the coupling, neither edge is a threefold level that lies clear of the other bands, so no split-off energy is given."]}, "run_times": {"this_property": ["r²SCAN single point, 2 runs (34 atoms): 6 s (32 k-points) and 14 s (140 k-points) on 16 vCPUs (Intel Xeon).", "r²SCAN single point with band energies, 2 runs (34 atoms, 32 k-points): 13 s (bands at 66 k-points) and 15 s (bands at 130 k-points) on 16 vCPUs (Intel Xeon).", "r²SCAN+SOC single point with band energies (34 atoms, 32 k-points, with a search for the band edges over many further k-points): 34 s on 16 vCPUs (Intel Xeon).", "Together these used 22 vCPU-minutes."]}}